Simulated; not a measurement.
{"material": "amorphous Y₀.₉Al₀.₁O₁.₅ on InGaAs₂", "family": "amorphous insulators on silicon, germanium and other cubic channels", "design": {"channel": "InGaAs2", "host": "Y", "guest": "Al", "share": 0.1, "nitrogen": 0}, "what": "one periodic stack of amorphous Y₀.₉Al₀.₁O₁.₅ and InGaAs₂(001), with two interfaces", "formula": "Al6Ga24In24Y50As40O96", "method": "A stack is periodic, with two abrupt interfaces on InGaAs₂(001), and has no native oxide, interlayer, hydrogen or fixed charge. Both of the channel's faces end in Ga and In. The insulator has just enough extra anions to take the electrons of the faces' cut bonds. The channel is an unstrained, ordered cell of eight atoms, and not a random alloy. The insulator was melted and quenched between the faces by the learned potential PET-MAD, with every mass set to 25 u, under restraints that keep the channel whole, its back bonds free of anions, the anions apart and the film unpolarised. Then r²SCAN relaxed it for up to about eight steps at one k-point, with the channel's inner planes held, and lined up the two sides by the potentials at their atoms. The insulator's edges are medians over 6 cells of the glass alone, which PET-MAD quenched and r²SCAN relaxed. They are from PBE0 with 1/ε∞ of exact exchange, in one snapshot of PET-MAD's zero-point and 300 K vibrations. The channel's edges are HSE06's at r²SCAN's lattice, with the valence edge raised as spin–orbit coupling raises r²SCAN's. The code is our DFT code, but for the channel's lattice and spin–orbit shift and the glass's ε∞, which are VASP's.", "check_against_measurements": {"summary": "This method failed its check, against internal photoemission from one group on 12 channels and photoemission from seven groups on silicon. Between channels, a change in the insulator's conduction edge over the channel's valence edge was 0.68 eV off (root mean square), where 0.5 was allowed and predicting no change gives 0.70. A change of insulator was 0.69 eV off for electrons, against 0.64, and 0.87 for holes, against 0.92. Without silica, both were about twice as far off as predicting no change. Against internal photoemission, the conduction edges of insulators other than silica lay 0.5 eV too low on silicon, on average, and 0.5 eV too high on germanium. Barriers for holes were 0.7 eV too high on average, and Al₂O₃'s and HfO₂'s on silicon 0.9 to 2.3 eV too high. Nine of the alloy channels weren't compared, SiGe among them. The channel's gap, which the barrier for electrons subtracts, is unchecked, as are the density, the permittivity and the bonds.", "properties": {}}, "caveats": ["The potential feels no long-range field, and it sets where the ions near the interface end up, and so the interface's dipole. Melting eight pairs again in r²SCAN moved their mean barriers by up to 0.7 eV, and the standard errors leave that out.", "A stack has a gap if r²SCAN gives it over 0.3 eV at its one k-point. The others are averaged in, and the mean is unsound if they are the majority.", "By our own rule, a cell is partly crystallised if its cations' strongest Bragg peak is over half a perfect crystal's. Glassy ones have 0.15 to 0.4 of it, and some lie between.", "The hybrid's gaps of these glasses can miss those of real films by about 2 eV either way. Silica's is 9.9 eV against a measured 8.9 (Afanas'ev and Stesmans, 2000)."], "this_stack": {"electron_barrier_ev": 2.833, "hole_barrier_ev": 2.491, "r2scan_gap_at_one_k_point_ev": 1.393}, "mean_of_all_stacks": {"electron_barrier_ev": 2.742, "hole_barrier_ev": 2.581, "percent_with_a_gap": 100.0}, "partly_crystallised": false, "strongest_bragg_peak_of_the_cations": 0.33, "mean_atom_of_the_channel_faces": {"bonds_to_insulator_anions": 2.188, "bonds_to_insulator_cations": 0.062, "bonds_along_the_face": 0.0, "share_with_under_four_bonds": 0.062}, "largest_force_left_ev_angstrom": 0.081, "quench_ps": 13.8, "structure_from_learned_potential": {"lattice_angstrom": [[11.782, 0.0, 0.0], [0.0, 11.782, 0.0], [0.0, 0.0, 32.628]], "sites_fractional": [["Ga", 0.9964, 0.0134, 0.4494], ["In", 0.224, 0.2376, 0.4537], ["Ga", 0.9833, 0.5018, 0.4524], ["In", 0.2655, 0.771, 0.4419], ["Ga", 0.4876, 0.0049, 0.4546], ["In", 0.7826, 0.2768, 0.4515], ["Ga", 0.5017, 0.519, 0.4571], ["In", 0.7165, 0.7397, 0.4729], ["As", 0.1112, 0.3795, 0.407], ["As", 0.3837, 0.135, 0.4068], ["As", 0.1078, 0.8807, 0.4055], ["As", 0.3908, 0.6245, 0.4037], ["As", 0.6148, 0.3803, 0.4128], ["As", 0.8864, 0.1349, 0.4032], ["As", 0.6167, 0.8737, 0.4139], ["As", 0.8679, 0.6371, 0.4125], ["Ga", 0.0041, 0.2552, 0.3593], ["In", 0.2533, 0.0039, 0.3611], ["Ga", 0.992, 0.7448, 0.3628], ["In", 0.2499, 0.4988, 0.3609], ["Ga", 0.5019, 0.2529, 0.3618], ["In", 0.7468, 0.9969, 0.3634], ["Ga", 0.5068, 0.7545, 0.3617], ["In", 0.7517, 0.5045, 0.3633], ["As", 0.1151, 0.125, 0.316], ["As", 0.385, 0.375, 0.316], ["As", 0.1151, 0.625, 0.316], ["As", 0.385, 0.875, 0.316], ["As", 0.6151, 0.125, 0.316], ["As", 0.885, 0.375, 0.316], ["As", 0.6151, 0.625, 0.316], ["As", 0.885, 0.875, 0.316], ["Ga", 0.0, 0.0, 0.2708], ["In", 0.25, 0.25, 0.2708], ["Ga", 0.0, 0.5, 0.2708], ["In", 0.25, 0.75, 0.2708], ["Ga", 0.5, 0.0, 0.2708], ["In", 0.75, 0.25, 0.2708], ["Ga", 0.5, 0.5, 0.2708], ["In", 0.75, 0.75, 0.2708], ["As", 0.1151, 0.375, 0.2257], ["As", 0.385, 0.125, 0.2257], ["As", 0.1151, 0.875, 0.2257], ["As", 0.385, 0.625, 0.2257], ["As", 0.6151, 0.375, 0.2257], ["As", 0.885, 0.125, 0.2257], ["As", 0.6151, 0.875, 0.2257], ["As", 0.885, 0.625, 0.2257], ["Ga", 0.0, 0.25, 0.1805], ["In", 0.25, 0.0, 0.1805], ["Ga", 0.0, 0.75, 0.1805], ["In", 0.25, 0.5, 0.1805], ["Ga", 0.5, 0.25, 0.1805], ["In", 0.75, 0.0, 0.1805], ["Ga", 0.5, 0.75, 0.1805], ["In", 0.75, 0.5, 0.1805], ["As", 0.1151, 0.125, 0.1354], ["As", 0.385, 0.375, 0.1354], ["As", 0.1151, 0.625, 0.1354], ["As", 0.385, 0.875, 0.1354], ["As", 0.6151, 0.125, 0.1354], ["As", 0.885, 0.375, 0.1354], ["As", 0.6151, 0.625, 0.1354], ["As", 0.885, 0.875, 0.1354], ["Ga", 0.004, 0.9964, 0.0916], ["In", 0.2484, 0.2565, 0.09], ["Ga", 0.0052, 0.4959, 0.0886], ["In", 0.2506, 0.7503, 0.0889], ["Ga", 0.4968, 0.9995, 0.092], ["In", 0.7424, 0.2597, 0.0926], ["Ga", 0.5052, 0.4914, 0.0905], ["In", 0.7623, 0.7396, 0.0893], ["As", 0.1336, 0.3925, 0.0411], ["As", 0.3916, 0.1313, 0.0482], ["As", 0.1207, 0.8823, 0.0429], ["As", 0.3814, 0.6121, 0.0433], ["As", 0.6321, 0.39, 0.0432], ["As", 0.8907, 0.1361, 0.0541], ["As", 0.6204, 0.8739, 0.0466], ["As", 0.8941, 0.6148, 0.0396], ["Ga", 0.0155, 0.2482, 0.0079], ["In", 0.2448, 0.0345, 0.0011], ["Ga", 0.0171, 0.7439, 0.9991], ["In", 0.2467, 0.5313, 0.9804], ["Ga", 0.5213, 0.2469, 0.0059], ["In", 0.7418, 0.0297, 0.012], ["Ga", 0.5474, 0.7026, 0.0151], ["In", 0.7782, 0.5033, 0.9815], ["O", 0.9071, 0.9441, 0.8777], ["O", 0.9445, 0.3832, 0.5696], ["O", 0.6255, 0.5845, 0.8893], ["O", 0.3643, 0.2461, 0.7503], ["O", 0.3494, 0.9688, 0.9541], ["O", 0.0165, 0.3808, 0.8613], ["O", 0.3322, 0.7665, 0.6517], ["O", 0.8166, 0.7357, 0.8762], ["O", 0.6007, 0.8776, 0.9112], ["O", 0.9064, 0.3814, 0.4801], ["Y", 0.2359, 0.406, 0.7633], ["Y", 0.0049, 0.5358, 0.8271], ["O", 0.9732, 0.5839, 0.7622], ["Y", 0.463, 0.6472, 0.7675], ["Y", 0.5154, 0.7442, 0.8676], ["Y", 0.5354, 0.0456, 0.9226], ["O", 0.9089, 0.1293, 0.5565], ["O", 0.458, 0.447, 0.6288], ["Y", 0.2301, 0.1062, 0.6362], ["Y", 0.7832, 0.2571, 0.5869], ["Al", 0.0136, 0.5645, 0.7079], ["O", 0.3554, 0.8241, 0.8815], ["O", 0.8452, 0.9704, 0.6782], ["O", 0.9478, 0.1557, 0.806], ["O", 0.0419, 0.7145, 0.6945], ["O", 0.542, 0.7857, 0.8044], ["O", 0.1375, 0.6364, 0.5681], ["O", 0.7353, 0.1978, 0.5064], ["Y", 0.6778, 0.0503, 0.6587], ["O", 0.6386, 0.1484, 0.6005], ["O", 0.2933, 0.6935, 0.4966], ["Y", 0.7919, 0.5115, 0.557], ["Y", 0.0189, 0.9931, 0.585], ["O", 0.0955, 0.8887, 0.7498], ["Y", 0.7731, 0.0098, 0.5216], ["Al", 0.7753, 0.5917, 0.8821], ["O", 0.6477, 0.8478, 0.5262], ["O", 0.2076, 0.4131, 0.9331], ["O", 0.8057, 0.5335, 0.833], ["Y", 0.6164, 0.9192, 0.7701], ["O", 0.923, 0.1826, 0.8976], ["O", 0.1198, 0.881, 0.5417], ["O", 0.5505, 0.0601, 0.5039], ["O", 0.3918, 0.4852, 0.7377], ["O", 0.8755, 0.8864, 0.5688], ["O", 0.1424, 0.6806, 0.9709], ["Y", 0.0392, 0.5138, 0.6105], ["Y", 0.3214, 0.2709, 0.9109], ["O", 0.6101, 0.9151, 0.6119], ["O", 0.1637, 0.9132, 0.6255], ["Y", 0.2799, 0.516, 0.8677], ["O", 0.685, 0.3878, 0.946], ["O", 0.7635, 0.4175, 0.6242], ["Y", 0.7803, 0.5339, 0.76], ["O", 0.1407, 0.8897, 0.9122], ["Y", 0.288, 0.7922, 0.9411], ["O", 0.2692, 0.3233, 0.8438], ["O", 0.4373, 0.223, 0.5655], ["O", 0.4039, 0.6631, 0.5658], ["O", 0.1019, 0.2808, 0.7734], ["Y", 0.5019, 0.5067, 0.564], ["Y", 0.0984, 0.2263, 0.8428], ["O", 0.5673, 0.9459, 0.7031], ["O", 0.9975, 0.4533, 0.6714], ["O", 0.9735, 0.1524, 0.722], ["Y", 0.5223, 0.4812, 0.9418], ["O", 0.6765, 0.1342, 0.8924], ["O", 0.6265, 0.62, 0.9794], ["O", 0.5999, 0.5243, 0.7785], ["O", 0.2987, 0.7324, 0.7369], ["O", 0.2198, 0.5182, 0.638], ["O", 0.8153, 0.6689, 0.5185], ["O", 0.4407, 0.4094, 0.8884], ["O", 0.6487, 0.6046, 0.5878], ["Y", 0.8175, 0.0982, 0.8489], ["O", 0.0404, 0.0993, 0.641], ["Y", 0.266, 0.9917, 0.8731], ["Y", 0.8391, 0.3614, 0.6832], ["Al", 0.289, 0.2581, 0.5449], ["O", 0.6201, 0.1389, 0.9799], ["O", 0.837, 0.5873, 0.6973], ["Al", 0.3082, 0.4121, 0.6216], ["O", 0.3051, 0.2771, 0.6438], ["O", 0.3351, 0.1779, 0.4998], ["O", 0.7503, 0.9677, 0.8102], ["Y", 0.0195, 0.4323, 0.9222], ["Y", 0.1889, 0.8518, 0.6888], ["O", 0.0982, 0.1073, 0.4796], ["O", 0.0981, 0.5854, 0.8884], ["Y", 0.2424, 0.006, 0.5154], ["O", 0.8648, 0.3592, 0.7531], ["Y", 0.0228, 0.7504, 0.8967], ["O", 0.2968, 0.4026, 0.5682], ["O", 0.2209, 0.0774, 0.8152], ["O", 0.1623, 0.5391, 0.7234], ["O", 0.6472, 0.3789, 0.5495], ["Y", 0.8604, 0.8201, 0.8159], ["O", 0.1769, 0.3329, 0.5104], ["O", 0.0593, 0.5803, 0.4925], ["O", 0.9234, 0.3276, 0.9711], ["O", 0.4819, 0.0447, 0.7774], ["O", 0.8633, 0.546, 0.9237], ["Y", 0.0173, 0.048, 0.9273], ["Y", 0.1304, 0.0654, 0.756], ["Y", 0.5443, 0.2558, 0.5107], ["O", 0.199, 0.1409, 0.5665], ["O", 0.9078, 0.6343, 0.5898], ["Y", 0.2548, 0.7782, 0.5875], ["Al", 0.9278, 0.0974, 0.675], ["Y", 0.6675, 0.563, 0.6585], ["O", 0.3671, 0.9087, 0.4718], ["O", 0.5707, 0.6328, 0.4881], ["Y", 0.7745, 0.2232, 0.9393], ["O", 0.19, 0.5441, 0.8081], ["O", 0.0249, 0.7371, 0.8274], ["Y", 0.8537, 0.7787, 0.6967], ["Y", 0.2269, 0.5336, 0.5205], ["O", 0.5176, 0.6528, 0.6954], ["O", 0.367, 0.9087, 0.5568], ["O", 0.4371, 0.3106, 0.9645], ["O", 0.7098, 0.7485, 0.654], ["O", 0.8904, 0.9409, 0.4804], ["Y", 0.9916, 0.7274, 0.5354], ["Y", 0.7844, 0.8712, 0.9228], ["O", 0.6771, 0.4309, 0.7072], ["Y", 0.4589, 0.7737, 0.5165], ["O", 0.0996, 0.1307, 0.9833], ["O", 0.5639, 0.2019, 0.6916], ["O", 0.2454, 0.0342, 0.7031], ["Y", 0.494, 0.2544, 0.6313], ["O", 0.8295, 0.0322, 0.9567], ["O", 0.4228, 0.0702, 0.6376], ["O", 0.8204, 0.1894, 0.654], ["Y", 0.322, 0.5966, 0.687], ["O", 0.429, 0.5928, 0.8345], ["Y", 0.5001, 0.0277, 0.5751], ["Y", 0.5193, 0.8107, 0.6609], ["Y", 0.4276, 0.0892, 0.7152], ["Y", 0.7336, 0.7758, 0.5849], ["Y", 0.1328, 0.702, 0.7673], ["Y", 0.0074, 0.2646, 0.5227], ["Y", 0.5323, 0.36, 0.7408], ["Al", 0.9572, 0.2489, 0.7634], ["O", 0.4392, 0.4346, 0.4996], ["O", 0.4088, 0.1163, 0.8807], ["O", 0.7789, 0.773, 0.7578], ["O", 0.1694, 0.1379, 0.8986], ["O", 0.9316, 0.8001, 0.9563], ["O", 0.5479, 0.3025, 0.805], ["Y", 0.4074, 0.1848, 0.8127], ["O", 0.3649, 0.6124, 0.9363], ["Y", 0.5676, 0.4585, 0.8395]]}, "structure_after_r2scan": {"lattice_angstrom": [[11.782, 0.0, 0.0], [0.0, 11.782, 0.0], [0.0, 0.0, 32.628]], "sites_fractional": [["Ga", 0.9876, 0.0107, 0.4483], ["In", 0.2148, 0.2333, 0.4536], ["Ga", 0.9754, 0.4973, 0.4519], ["In", 0.26, 0.7663, 0.4399], ["Ga", 0.4786, 0.9996, 0.4541], ["In", 0.7742, 0.2721, 0.4497], ["Ga", 0.4939, 0.5132, 0.4556], ["In", 0.7068, 0.7348, 0.4722], ["As", 0.1068, 0.3777, 0.4067], ["As", 0.3802, 0.1356, 0.4068], ["As", 0.102, 0.8779, 0.4049], ["As", 0.3878, 0.6228, 0.4018], ["As", 0.6101, 0.3785, 0.4107], ["As", 0.8826, 0.1342, 0.4016], ["As", 0.6118, 0.871, 0.4134], ["As", 0.8643, 0.6372, 0.4119], ["Ga", 0.0024, 0.2538, 0.3591], ["In", 0.2508, 0.0016, 0.3619], ["Ga", 0.9894, 0.7419, 0.3624], ["In", 0.2466, 0.4959, 0.3609], ["Ga", 0.4999, 0.2509, 0.3616], ["In", 0.7439, 0.994, 0.3636], ["Ga", 0.5052, 0.7534, 0.3614], ["In", 0.7503, 0.5028, 0.3633], ["As", 0.1151, 0.125, 0.316], ["As", 0.385, 0.375, 0.316], ["As", 0.1151, 0.625, 0.316], ["As", 0.385, 0.875, 0.316], ["As", 0.6151, 0.125, 0.316], ["As", 0.885, 0.375, 0.316], ["As", 0.6151, 0.625, 0.316], ["As", 0.885, 0.875, 0.316], ["Ga", 0.0, 0.0, 0.2708], ["In", 0.25, 0.25, 0.2708], ["Ga", 0.0, 0.5, 0.2708], ["In", 0.25, 0.75, 0.2708], ["Ga", 0.5, 0.0, 0.2708], ["In", 0.75, 0.25, 0.2708], ["Ga", 0.5, 0.5, 0.2708], ["In", 0.75, 0.75, 0.2708], ["As", 0.1151, 0.375, 0.2257], ["As", 0.385, 0.125, 0.2257], ["As", 0.1151, 0.875, 0.2257], ["As", 0.385, 0.625, 0.2257], ["As", 0.6151, 0.375, 0.2257], ["As", 0.885, 0.125, 0.2257], ["As", 0.6151, 0.875, 0.2257], ["As", 0.885, 0.625, 0.2257], ["Ga", 0.0, 0.25, 0.1805], ["In", 0.25, 0.0, 0.1805], ["Ga", 0.0, 0.75, 0.1805], ["In", 0.25, 0.5, 0.1805], ["Ga", 0.5, 0.25, 0.1805], ["In", 0.75, 0.0, 0.1805], ["Ga", 0.5, 0.75, 0.1805], ["In", 0.75, 0.5, 0.1805], ["As", 0.1151, 0.125, 0.1354], ["As", 0.385, 0.375, 0.1354], ["As", 0.1151, 0.625, 0.1354], ["As", 0.385, 0.875, 0.1354], ["As", 0.6151, 0.125, 0.1354], ["As", 0.885, 0.375, 0.1354], ["As", 0.6151, 0.625, 0.1354], ["As", 0.885, 0.875, 0.1354], ["Ga", 0.003, 0.9965, 0.0913], ["In", 0.2482, 0.2565, 0.0894], ["Ga", 0.0031, 0.4972, 0.0879], ["In", 0.2494, 0.7506, 0.0883], ["Ga", 0.4972, 0.9978, 0.0913], ["In", 0.7419, 0.2606, 0.0925], ["Ga", 0.5035, 0.4932, 0.0897], ["In", 0.7606, 0.7398, 0.0885], ["As", 0.1289, 0.39, 0.0401], ["As", 0.3882, 0.1274, 0.0475], ["As", 0.1148, 0.8794, 0.0421], ["As", 0.3764, 0.6093, 0.0421], ["As", 0.6264, 0.3852, 0.0421], ["As", 0.8883, 0.135, 0.054], ["As", 0.6168, 0.8701, 0.0446], ["As", 0.8865, 0.6096, 0.0385], ["Ga", 0.0085, 0.2461, 0.0066], ["In", 0.2382, 0.0319, 0.0006], ["Ga", 0.0087, 0.7398, 0.9982], ["In", 0.2377, 0.5278, 0.9793], ["Ga", 0.5149, 0.2423, 0.0038], ["In", 0.7367, 0.0318, 0.0122], ["Ga", 0.5418, 0.6983, 0.0123], ["In", 0.7664, 0.4901, 0.9806], ["O", 0.9001, 0.9338, 0.8803], ["O", 0.9336, 0.378, 0.5686], ["O", 0.6113, 0.5732, 0.8875], ["O", 0.3504, 0.2391, 0.7488], ["O", 0.3381, 0.9661, 0.9523], ["O", 0.0022, 0.3779, 0.8607], ["O", 0.3204, 0.7597, 0.6504], ["O", 0.7966, 0.7341, 0.8802], ["O", 0.5846, 0.8684, 0.9126], ["O", 0.8982, 0.3754, 0.4782], ["Y", 0.2229, 0.4008, 0.7638], ["Y", 0.9929, 0.5322, 0.8259], ["O", 0.9592, 0.5818, 0.7604], ["Y", 0.4505, 0.6414, 0.7667], ["Y", 0.5018, 0.7366, 0.8682], ["Y", 0.5212, 0.0375, 0.9224], ["O", 0.8963, 0.124, 0.5548], ["O", 0.4496, 0.4401, 0.6276], ["Y", 0.2168, 0.1006, 0.6355], ["Y", 0.7732, 0.2504, 0.5871], ["Al", 0.0017, 0.5577, 0.7067], ["O", 0.3424, 0.8196, 0.8799], ["O", 0.8328, 0.9631, 0.6761], ["O", 0.9356, 0.1478, 0.8043], ["O", 0.03, 0.7064, 0.6912], ["O", 0.5355, 0.777, 0.8049], ["O", 0.1249, 0.6318, 0.5676], ["O", 0.7221, 0.1884, 0.5022], ["Y", 0.6648, 0.0437, 0.6579], ["O", 0.6276, 0.1403, 0.5995], ["O", 0.2849, 0.6846, 0.4938], ["Y", 0.7807, 0.505, 0.556], ["Y", 0.0075, 0.9869, 0.5835], ["O", 0.0858, 0.8822, 0.7475], ["Y", 0.7613, 0.0042, 0.5199], ["Al", 0.7603, 0.5893, 0.8824], ["O", 0.6381, 0.8397, 0.5244], ["O", 0.1962, 0.4118, 0.9311], ["O", 0.799, 0.5583, 0.8302], ["Y", 0.6021, 0.9126, 0.7695], ["O", 0.9153, 0.1727, 0.8944], ["O", 0.1085, 0.8753, 0.5399], ["O", 0.5385, 0.0515, 0.504], ["O", 0.3785, 0.4789, 0.7375], ["O", 0.8648, 0.8792, 0.5665], ["O", 0.1345, 0.6769, 0.9704], ["Y", 0.0268, 0.5091, 0.6102], ["Y", 0.3076, 0.2659, 0.9098], ["O", 0.5977, 0.9074, 0.6109], ["O", 0.1524, 0.9081, 0.624], ["Y", 0.2643, 0.5127, 0.8676], ["O", 0.6717, 0.3758, 0.9436], ["O", 0.7509, 0.4108, 0.6231], ["Y", 0.7647, 0.5334, 0.7574], ["O", 0.1298, 0.8865, 0.9116], ["Y", 0.2758, 0.7889, 0.9401], ["O", 0.2547, 0.3192, 0.8423], ["O", 0.4279, 0.2159, 0.5646], ["O", 0.3878, 0.6504, 0.5631], ["O", 0.088, 0.2762, 0.7729], ["Y", 0.4906, 0.496, 0.5621], ["Y", 0.0821, 0.2213, 0.8425], ["O", 0.5546, 0.9388, 0.7024], ["O", 0.9876, 0.4451, 0.6704], ["O", 0.961, 0.1461, 0.7208], ["Y", 0.5109, 0.4736, 0.9406], ["O", 0.6729, 0.1081, 0.8916], ["O", 0.6176, 0.6109, 0.9772], ["O", 0.5859, 0.5165, 0.7776], ["O", 0.2858, 0.7261, 0.736], ["O", 0.2099, 0.5124, 0.6364], ["O", 0.8059, 0.6606, 0.5168], ["O", 0.4242, 0.4046, 0.8875], ["O", 0.6355, 0.5977, 0.5854], ["Y", 0.8141, 0.0751, 0.8474], ["O", 0.027, 0.0931, 0.6395], ["Y", 0.2542, 0.988, 0.8722], ["Y", 0.8264, 0.358, 0.6828], ["Al", 0.2793, 0.2507, 0.5444], ["O", 0.6127, 0.1331, 0.978], ["O", 0.8267, 0.5759, 0.6945], ["Al", 0.2992, 0.4071, 0.6203], ["O", 0.2943, 0.2714, 0.6418], ["O", 0.3244, 0.1705, 0.4991], ["O", 0.7452, 0.9456, 0.8074], ["Y", 0.0077, 0.4326, 0.9214], ["Y", 0.1769, 0.8459, 0.6875], ["O", 0.0899, 0.1026, 0.4782], ["O", 0.081, 0.5856, 0.8871], ["Y", 0.2324, 0.9985, 0.5144], ["O", 0.8523, 0.3546, 0.7524], ["Y", 0.0055, 0.7543, 0.8946], ["O", 0.2911, 0.396, 0.5668], ["O", 0.2077, 0.0724, 0.8141], ["O", 0.1494, 0.5326, 0.723], ["O", 0.6388, 0.3701, 0.5481], ["Y", 0.8297, 0.7823, 0.8141], ["O", 0.1667, 0.3271, 0.5104], ["O", 0.0505, 0.5746, 0.492], ["O", 0.9138, 0.3212, 0.9694], ["O", 0.4698, 0.0386, 0.7765], ["O", 0.8467, 0.535, 0.9223], ["Y", 0.0088, 0.0423, 0.9277], ["Y", 0.116, 0.0588, 0.7552], ["Y", 0.5349, 0.2472, 0.5096], ["O", 0.1896, 0.1327, 0.5657], ["O", 0.8949, 0.6286, 0.5891], ["Y", 0.2432, 0.7719, 0.5871], ["Al", 0.9149, 0.091, 0.6737], ["Y", 0.6503, 0.5537, 0.6562], ["O", 0.3591, 0.9018, 0.4702], ["O", 0.5614, 0.6276, 0.4861], ["Y", 0.7665, 0.2137, 0.9359], ["O", 0.1761, 0.5418, 0.8076], ["O", 0.0052, 0.7335, 0.8255], ["Y", 0.8399, 0.7674, 0.694], ["Y", 0.2176, 0.5299, 0.5207], ["O", 0.5032, 0.6458, 0.6945], ["O", 0.3563, 0.8993, 0.5554], ["O", 0.4267, 0.3034, 0.9629], ["O", 0.6956, 0.7387, 0.6522], ["O", 0.8777, 0.9399, 0.4777], ["Y", 0.9806, 0.7206, 0.5347], ["Y", 0.7702, 0.8717, 0.9247], ["O", 0.6623, 0.4255, 0.7056], ["Y", 0.448, 0.7651, 0.5157], ["O", 0.0946, 0.1297, 0.9822], ["O", 0.552, 0.1944, 0.6906], ["O", 0.2327, 0.0283, 0.7019], ["Y", 0.4829, 0.2474, 0.6303], ["O", 0.8267, 0.0321, 0.9575], ["O", 0.4104, 0.0644, 0.6368], ["O", 0.8077, 0.1839, 0.6534], ["Y", 0.3079, 0.5904, 0.6868], ["O", 0.4134, 0.5881, 0.8333], ["Y", 0.4873, 0.0209, 0.5747], ["Y", 0.5075, 0.8034, 0.66], ["Y", 0.4146, 0.0836, 0.7141], ["Y", 0.7222, 0.7692, 0.5835], ["Y", 0.1185, 0.698, 0.7665], ["Y", 0.9968, 0.2603, 0.5218], ["Y", 0.5188, 0.3537, 0.7398], ["Al", 0.9443, 0.243, 0.7622], ["O", 0.4333, 0.4247, 0.4971], ["O", 0.3978, 0.1117, 0.8795], ["O", 0.7575, 0.7478, 0.7536], ["O", 0.1588, 0.1343, 0.8975], ["O", 0.9211, 0.7969, 0.9562], ["O", 0.5292, 0.297, 0.8039], ["Y", 0.3902, 0.1783, 0.8113], ["O", 0.3539, 0.6088, 0.9342], ["Y", 0.5458, 0.4524, 0.8383]]}, "definitions": "The barrier for holes is the channel's valence edge less the insulator's, and that for electrons is the insulator's conduction edge less the channel's. By our own rule, the glass's valence edge passes over one filled level for every 20 anions, which in oxides usually puts it 0.2 to 0.7 eV under the highest, and with nitrogen can put it further. Its conduction edge passes over up to as many empty levels that are spread over fewer than ten atoms.", "run_times": ["r²SCAN and HSE06 on the channel's crystal in our DFT code (8 atoms): 279 s on 16 vCPUs (AMD EPYC).", "melt, quench and vibrations of the glass with PET-MAD, 6 runs (100 atoms): 1,407 to 1,757 s each on 4 vCPUs (AMD EPYC).", "r²SCAN relaxation of the glass in our DFT code, 6 runs (100 atoms): 154 to 314 s each on 16 vCPUs (AMD EPYC).", "levels of the glass in our DFT code, once with HSE06 and twice with dielectric-dependent PBE0, 6 runs (100 atoms): 286 to 358 s each on 16 vCPUs (AMD EPYC, Intel Xeon).", "melt and quench of the insulator on the channel with PET-MAD, 10 runs (240 atoms): 413 to 1,044 s each on 16 vCPUs (Intel Xeon).", "r²SCAN relaxation of the stack in our DFT code, 10 runs (240 atoms): 258 to 469 s each on 16 vCPUs (AMD EPYC, Intel Xeon)."]}